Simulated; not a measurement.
{"title": "Diffusion of Pt through AuAl₂, by Al vacancies", "series": ["Guests in AuAl₂, on the Al site", "Pt in intermetallic compounds, on a host atom's site"], "method": "Plane-wave PAW DFT in our DFT code, in a neutral periodic cell of the ideal crystal, of fixed size, at 0 K, with no zero-point energy or spin–orbit coupling. The learned potential PET-MAD-S 1.6 proposed starting structures, and gives none of the values. r²SCAN relaxed them with quicker settings: a 2×2×2 k-mesh, a smearing of 0.2 eV, coarser grids, larger cores for a host's late metals, and plane waves that fade out around 390 eV. r²SCAN's energies are single points at those structures, on a 6×6×6 mesh (interpolated from a coarser one) with that cutoff at 570 eV and a search for lower electronic and magnetic states, and are extrapolated from a smearing of 0.1 eV to none. PBEsol, RPBE and optB86b-vdW gave single points on the coarse mesh, with spin only where r²SCAN has moments and with those structures stretched to each one's own lattice, and take r²SCAN's correction for the mesh.", "search": "The potential found 21 forms and tried 109 paths between them. r²SCAN then made 25 relaxations, screened the saddles that could matter by single points, and made 19 climbing-image elastic bands, from bent starts. No saddle's vibrations were calculated. The search allows one vacancy, within 5.5 Å of the guest, and at most one host atom on a wrong site, so it leaves out clusters of vacancies. This is diffusion through the perfect lattice, while in a real film grain boundaries are often much faster.", "definitions": "The migration barrier is the highest saddle of the lowest path found on which the guest can travel without end, over the defect's lowest form. The pair has to travel as a whole, so the vacancy must also get round the guest, or leave it and come back. A binding energy is positive where the two attract. The activation energies are the highest saddle over the lone guest on its site, with and without the cost of making the vacancy, and hold at low temperature while few guests are paired. But where a vacancy costs less than the binding energy, most guests on these sites are paired in equilibrium, so the one with equilibrium vacancies counts from the pair, and equals the migration barrier. Clusters aren't allowed for. A guest that prefers another sort of site has to pay that difference too. A removed host atom goes to a reservoir at either of two limits. Each is where the host meets that pure element (face-centred cubic Au; face-centred cubic Al) or, if that comes first, where the other element's vacancies cost nothing. Each method has its own limits, which are named as in r²SCAN. These are outer bounds, which ignore antisites, the host's other compounds and any that the guest would form. A relaxation volume is by how much the defect would swell a free crystal, and directions are on the conventional cell's three axes.", "known_errors": "Against measurements, the main method's activation energies with equilibrium vacancies, taken at a pure element's chemical potential or midway between the two and not at these records' narrower limits, were 51% off on average (2.25 eV, and at worst 101% too high, for Mo in MoSi₂) for 10 cases in TiC, ZrC, NbC, NiAl, MoSi₂, TiSi₂, CoSi₂ and TiN, and 9 were too high. That misses our mark for the values. The other functionals erred alike. The cell's size and the search's limits explain a part. The rest, which wasn't tested, is probably that real samples are off stoichiometry, and diffuse by clusters of defects or along boundaries. So diffusion in a real film may be many decades faster. The barrier wasn't checked apart from the other terms. In tests, a final mesh 1.6 times as dense moved 9 barriers by 0.01 eV on average (0.4% of their size, and 0.03 eV at most), and 21 vacancies' formation energies by 0.03 eV on average (1.4% of their size, and 0.13 eV at most). Cells of twice the size moved 14 barriers by 0.09 eV on average (3.0% of their size, and 0.39 eV at most), and 12 vacancies' formation energies by 0.07 eV on average (2.3% of their size, and 0.29 eV at most). VASP in our DFT code's place moved 7 barriers by 0.01 eV on average (0.3% of their size, and 0.02 eV at most), and 4 vacancies' formation energies by 0.01 eV on average (0.3% of their size, and 0.02 eV at most). The search can miss a lower path or form. Of 53 routes that a test searched again, twice as hard and with other potentials, 4 ended with a saddle or a resting form over 0.1 eV lower, and 2 with one that much higher, by up to 23% of the barrier. Binding energies are less sure in proportion. The denser mesh moved 7 of them by 0.03 eV on average (9% of their size, and 0.06 eV at most), and the larger cells moved 10 by 0.04 eV (10%, and 0.14 eV at most).", "doubts": ["Some of these results are doubtful; see the notes after them."], "host": {"name": "AuAl₂", "structure": "fluorite", "space_group": "Fm-3m (225)", "r²SCAN lattice constants, Å": [6.012, 6.012, 6.012], "r²SCAN bulk modulus, GPa": 118, "supercell": "96 sites, at least 12.02 Å from their images", "formation energy, eV per atom": {"r²SCAN": -0.48, "PBEsol": -0.45, "RPBE": -0.42, "optB86b-vdW": -0.44}, "r²SCAN mean Bader charges, e": {"Au": -3.81, "Al": 1.9}, "r²SCAN chemical potentials, in eV from the pure elements'": {"Au-rich": {"Au": 0.0, "Al": -0.73}, "Al-rich": {"Au": -1.45, "Al": 0.0}}}, "values": {"migration barrier, eV": {"r²SCAN": 1.54, "PBEsol": 1.48, "RPBE": 1.37, "optB86b-vdW": 1.44}, "vacancy's formation energy, eV": {"against pure Al": {"r²SCAN": 1.9, "PBEsol": 1.92, "RPBE": 1.49, "optB86b-vdW": 1.74}, "Au-rich": {"r²SCAN": 1.18, "PBEsol": 1.24, "RPBE": 0.86, "optB86b-vdW": 1.08}, "Al-rich": {"r²SCAN": 1.9, "PBEsol": 1.92, "RPBE": 1.49, "optB86b-vdW": 1.74}}, "activation energy with equilibrium vacancies, eV": {"Au-rich": {"PBEsol": 1.97, "RPBE": 1.41, "optB86b-vdW": 1.75}, "Al-rich": {"PBEsol": 2.65, "RPBE": 2.04, "optB86b-vdW": 2.41}}, "r²SCAN binding energy of a pair 5.21 Å apart, partly with the quicker settings, eV": -0.06, "the path's highest hop that moves the guest": {"in which": "the guest moves 2.54 Å", "its top over the lowest pair, eV": {"r²SCAN": 1.54, "PBEsol": 1.48, "RPBE": 1.37, "optB86b-vdW": 1.44}}, "directions": "That barrier is for travel in all three dimensions."}, "rates": {"about": "Each is log₁₀ of a rate in s⁻¹, as ν exp(−E/kT) with that functional's energy. ν is 2.3 THz, the frequency in a sine-shaped well of the limiting hop's r²SCAN height, length and mass. That leaves out the entropy and the number of equivalent hops, which can add two or more decades, and an error of 0.1 eV is 0.75 decades at 400 °C.", "one pair's passages over the highest saddle": {"100 °C": {"r²SCAN": -8.4, "PBEsol": -7.6, "RPBE": -6.2, "optB86b-vdW": -7.1}, "400 °C": {"r²SCAN": 0.9, "PBEsol": 1.3, "RPBE": 2.1, "optB86b-vdW": 1.6}, "800 °C": {"r²SCAN": 5.1, "PBEsol": 5.4, "RPBE": 5.9, "optB86b-vdW": 5.6}}}, "the lowest form, in r²SCAN": {"form": "The guest is on a site of Au, 0.14 Å from its centre. Empty or shared site: Al (2.7 Å from the guest). An atom of Au (2.8 Å from the guest) stands on a site of Al.", "guest's nearest atoms' distances, Å": {"Al": [2.46, 2.48, 2.54, 2.54, 2.56, 2.56], "Au": [2.75]}, "guest's Bader charge, e": -3.22, "guest's Bader volume, Å³": 37.3, "guest's moment, μB": 0.0, "relaxation volume, Å³": -0.6, "atoms around the guest (x y z from it, Å)": "Al 1.40 1.47 -1.40; Al 1.40 -1.50 -1.40; Al -1.56 1.45 -1.38; Al 1.38 1.45 1.56; Al -1.59 -1.51 -1.33; Al 1.33 -1.51 1.59; Au -1.61 -1.55 1.61; Au 2.91 -0.03 -2.91"}, "the highest saddle, in r²SCAN": {"on a hop in which": "the guest moves 2.54 Å", "guest's nearest atoms' distances, Å": {"Al": [2.49, 2.5, 2.54], "Au": [2.67, 2.71, 2.71]}, "guest's Bader charge, e": -1.48, "guest's Bader volume, Å³": 27.6, "guest's moment, μB": 0.0, "relaxation volume, Å³": 4.6, "atoms around the guest (x y z from it, Å)": "Al -2.29 0.71 0.66; Al 0.71 -2.30 0.66; Al 0.72 0.71 -2.33; Au -0.87 -0.89 2.36; Au -0.87 2.39 -0.93; Au 2.40 -0.87 -0.93; Al -2.28 0.68 -2.34; Al 0.69 -2.29 -2.34"}, "path": {"about": "Energies here are r²SCAN's with the quicker settings, over form A, which is the lowest with the final ones. These hops can be repeated without end, and each round advances the guest by 4.25 Å along [1 0 1] on average.", "forms": {"A": {"energy, eV": 0.0, "form": "The guest is on a site of Au, 0.14 Å from its centre. Empty or shared site: Al (2.7 Å from the guest). An atom of Au (2.8 Å from the guest) stands on a site of Al."}, "B": {"energy, eV": 0.12, "form": "The guest is on a site of Au, 0.15 Å from its centre. Empty or shared site: Al (2.6 Å from the guest). An atom of Au (2.7 Å from the guest) stands on a site of Al."}, "C": {"energy, eV": 0.89, "form": "The guest is on a site of Al, 0.18 Å from its centre. Empty site: Al (4.1 Å from the guest)."}, "D": {"energy, eV": 0.1, "form": "The guest lies off the sites, 2.6 Å from the nearest. Empty sites: Al (2.6 Å from the guest), Al (2.6 Å from the guest)."}, "E": {"energy, eV": 0.28, "form": "The guest lies off the sites, 2.6 Å from the nearest. Empty sites: Al (2.6 Å from the guest), Al (2.6 Å from the guest)."}}, "hops": [{"from": "A", "to": "B", "in which": "an atom of Al moves 2.94 Å", "top, eV": 0.98}, {"from": "B", "to": "C", "in which": "an atom of Au moves 2.48 Å and the guest moves 2.41 Å", "top, eV": 1.11}, {"from": "C", "to": "D", "in which": "the guest moves 2.54 Å", "top, eV": 1.45}, {"from": "D", "to": "E", "in which": "an atom of Al moves 2.96 Å", "top, eV": 1.04}, {"from": "E", "to": "D", "in which": "an atom of Al moves 2.96 Å", "top, eV": 1.04}, {"from": "D", "to": "C", "in which": "the guest moves 2.54 Å", "top, eV": 1.45}, {"from": "C", "to": "B", "in which": "an atom of Au moves 2.48 Å and the guest moves 2.41 Å", "top, eV": 1.11}, {"from": "B", "to": "A", "in which": "an atom of Al moves 2.94 Å", "top, eV": 0.98}]}, "notes_on_the_results": {"doubts": ["The host's atoms are arranged otherwise in the lowest pair than round the lone vacancy. The other methods take r²SCAN's choice for each, which may itself make their binding energies differ."]}, "run_times": ["r²SCAN relaxation of the perfect supercell, in our DFT code (96 atoms): 43 s on 16 vCPUs (AMD EPYC).", "r²SCAN single points at the full cutoff, on the fine mesh with a search for lower electronic states, and on the coarse mesh, in our DFT code, 9 runs (95 to 96 atoms): 29 to 35 s each on one H100.", "single points in PBEsol, RPBE, optB86b-vdW, in our DFT code, 4 runs (95 to 96 atoms): 9 to 31 s each on one H100.", "relaxations of a reference crystal or molecule in each functional, in our DFT code, 8 runs (1 to 3 atoms): 6 to 31 s each on 8 vCPUs (AMD EPYC, Intel Xeon, Intel Xeon 6975P-C).", "a search for forms and paths with the learned potential PET-MAD-S 1.6, which only proposes structures (95 atoms): 1,350 s on 8 vCPUs (AMD EPYC).", "a stretch of the search for the lowest path, which is many r²SCAN relaxations and elastic bands, in our DFT code (95 atoms): 290 s on one H100.", "a search for single sites' forms with the learned potential PET-MAD-S 1.6, which only proposes structures, 2 runs (95 to 96 atoms): 69 to 202 s each on 4 vCPUs (AMD EPYC, Intel Xeon).", "r²SCAN relaxations of one site, in our DFT code, 2 runs (95 to 96 atoms): 65 to 123 s each on 8 vCPUs (AMD EPYC, AMD EPYC 9755)."]}